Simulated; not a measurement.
{"formula": "Ca2P2Se6", "space_group": "R-3", "property": "lattice thermal conductivity", "of": {"temperature_K": 300}, "method": {"name": "the phonons' Boltzmann equation with three-phonon, four-phonon and isotope scattering, and wave-like tunnelling between branches, on forces from r²SCAN+rVV10", "program": "The DFT code, phono3py 4.13 and FourPhonon 1.3, with our own scripts for the force constants", "known_error": "In our test of r²SCAN+rVV10 near 300 K on 14 crystals of layers or chains, and none of molecules, it was typically a factor of 1.4 from the measured value, and mostly too high."}, "notes": ["The crystal is taken as perfectly ordered, and any mixing of its elements on one kind of site, as in a solid solution, would usually lower the conductivity, and greatly if their masses differ widely.", "The conductivity is a mean over directions, for the perfect lattice as it is at 0 K, whether or not that survives to this temperature.", "The force constants were fitted to the forces in 142 randomly displaced supercells, with Born charges found by perturbation theory with r²SCAN.", "Across weak bonds the value is the least sure: in three layered crystals, other random supercells moved it by 11 to 24%, and the ratio of the best direction to the worst by up to 37%.", "The strongest bonds set the cubic forces' share, which says little of a loosely held atom.", "The carriers' medians are weighted by the heat that each mode carries, and that of the free path needn't be the product of the other two. These medians follow whichever modes still carry the heat, so more scattering can raise them.", "The carriers' speed along a direction is only its part that way, and the figures that name no direction are of the mean.", "Branches are counted from the lowest at each wavevector.", "The phonons' mesh has 1,089 wavevectors, and a listed mode's share of the heat is that of all its equivalent wavevectors together. The modes nearest Γ also stand for the longer waves that the mesh misses, so their shares, and those of the lowest frequencies, depend on the mesh.", "Tunnelling between branches is in the conductivity, and is left out of the shares of the heat and of the medians.", "Wavevectors q are in the reciprocal axes of the conventional cell.", "The remaining notes are on the crystal's structure and ground state.", "The gap in r²SCAN+rVV10 is typically 20 to 30% too narrow, by our tests."], "structure": {"cell": {"a": 6.786, "c": 20.154}, "sites": [["Ca", "6c", 0, 0, 0.1834], ["P", "6c", 0, 0, 0.4445], ["Se", "18f", 0.0032, 0.3834, 0.2541]], "relaxed_in": "r²SCAN+rVV10", "starting_structure": "a guess, made by putting other elements into another crystal's structure, and relaxing or resizing it with learned potentials"}, "values": {"conductivity_W_per_m_K": 2.3, "conductivity_by_axis_W_per_m_K": {"a": 3.1, "b": 3.1, "c": 0.75}, "isotopically_pure_conductivity_W_per_m_K": 2.3, "conductivity_in_100_nm_grains_W_per_m_K": 1.7, "conductivity_by_axis_within_one_100_nm_grain_W_per_m_K": {"a": 2.3, "b": 2.3, "c": 0.46}, "frequency_below_which_heat_is_carried_in_100_nm_grains_cm-1": {"50%": 45, "90%": 111}, "percent_of_heat_by_the_lowest_three_branches_in_100_nm_grains": 58, "lattice_thermal_diffusivity_mm2_per_s": 1.6, "isochoric_heat_capacity_MJ_per_m3_K": 1.41, "heat_carriers": {"median_free_path_nm": 28, "median_speed_km_per_s": 1.8, "median_lifetime_ps": 13, "percent_of_heat_capacity_that_carries_half_the_heat": 1.6}, "heat_carriers_along_the_best_direction": {"median_speed_km_per_s": 1.5, "median_lifetime_ps": 11, "percent_of_heat_capacity_that_carries_half_the_heat": 1.1}, "heat_carriers_along_the_worst_direction": {"median_speed_km_per_s": 1.2, "median_lifetime_ps": 33, "percent_of_heat_capacity_that_carries_half_the_heat": 0.19}, "frequency_below_which_heat_is_carried_cm-1": {"50%": 36, "90%": 98}, "percent_of_heat_by_frequency_cm-1": {"0 to 20": 19, "20 to 40": 37, "40 to 60": 20, "60 to 80": 10, "80 to 100": 5, "100 to 120": 3, "120 to 140": 2, "over 140": 4}, "percent_of_heat_by_branch": {"1": 22, "2": 21, "3": 24, "4": 16, "5": 2, "6": 1, "7 to 30": 14}, "modes_that_carry_the_most_heat": [{"branch": 3, "at": "q = (1/11, 0, 0)", "equivalent_wavevectors": 6, "frequency_cm-1": 22, "speed_km_per_s": 4.1, "lifetime_ps": 39, "percent_of_heat": 4.3}, {"branch": 2, "at": "q = (1/11, 0, 0)", "equivalent_wavevectors": 6, "frequency_cm-1": 13, "speed_km_per_s": 2.5, "lifetime_ps": 73, "percent_of_heat": 3.0}, {"branch": 3, "at": "q = (1/11, 0, 1/3)", "equivalent_wavevectors": 6, "frequency_cm-1": 24, "speed_km_per_s": 3.7, "lifetime_ps": 30, "percent_of_heat": 2.6}, {"branch": 3, "at": "q = (0, 1/11, 1/3)", "equivalent_wavevectors": 6, "frequency_cm-1": 24, "speed_km_per_s": 3.7, "lifetime_ps": 28, "percent_of_heat": 2.4}, {"branch": 2, "at": "q = (0, 1/11, 1/3)", "equivalent_wavevectors": 6, "frequency_cm-1": 15, "speed_km_per_s": 2.4, "lifetime_ps": 65, "percent_of_heat": 2.4}, {"branch": 2, "at": "q = (1/11, 0, 1/3)", "equivalent_wavevectors": 6, "frequency_cm-1": 15, "speed_km_per_s": 2.4, "lifetime_ps": 58, "percent_of_heat": 2.0}, {"branch": 1, "at": "q = (1/11, 0, 0)", "equivalent_wavevectors": 6, "frequency_cm-1": 8, "speed_km_per_s": 1.5, "lifetime_ps": 120, "percent_of_heat": 1.8}, {"branch": 1, "at": "q = (1/11, 0, 1/3)", "equivalent_wavevectors": 6, "frequency_cm-1": 14, "speed_km_per_s": 1.9, "lifetime_ps": 64, "percent_of_heat": 1.4}], "heat_capacity_weighted_anharmonic_linewidth_percent_of_frequency": 1.5, "cubic_forces_at_classical_thermal_displacements_percent_of_harmonic": 17, "four_phonon_percent_of_heat_carrying_phonons_scattering": 14, "tunnelling_percent_of_conductivity": 4}, "ground_state": {"method": "r²SCAN+rVV10", "program": "dft", "energy_above_hull_meV_per_atom": 47, "magnetic_order": "none"}, "notes_on_the_results": {"notes": ["The conductivity would be 19% higher without four-phonon scattering, and 2% lower in the relaxation-time approximation.", "Our own correction for the longest sound waves, which phono3py's mesh samples poorly, gives 9% of the conductivity.", "The grains' walls are taken to scatter every phonon. The conductivity in grains includes 0.10 W/(m K) of tunnelling, which was calculated again with the walls' scattering added to the modes' widths. The values by axis within one grain include tunnelling.", "Tunnelling isn't calculated again for the mean values without four-phonon scattering and with one isotope of each element, but is held at 0.10 W/(m K).", "By the fitted force constants, the lowest optical mode at Γ is 38 cm⁻¹, with 78% of its kinetic energy on Se and 22% on Ca; and the lowest mode of the waves that double the cell, at q = (0, 0, 3/2), is 26 cm⁻¹, moving the atoms mostly perpendicular to c, with 76% of its kinetic energy on Se and 14% on Ca. Under 40 cm⁻¹ the fit can be off by tens of cm⁻¹, and can hide a weak instability. A mode can be low because its atoms are heavy, so these shares needn't show which atom is held most loosely.", "A separate calculation of its harmonic spectrum, by frozen waves, found no imaginary mode at its own wavevectors.", "The remaining notes are on the crystal's structure and ground state.", "The crystal lies 47 meV per atom above another structure of this formula, a measured one (COD 1536182) in space group P2_1/c."]}, "run_times": {"this_property": ["Drawing of randomly displaced supercells: 2 s on 4 vCPUs (Intel Xeon).", "r²SCAN+rVV10 single point, 146 runs: from 6 s (30 atoms, 9 k-points) to 39 s (50 atoms, 12 k-points) on 16 vCPUs, summing to 41 min.", "r²SCAN DFPT permittivity and Born charges with their ground state (10 atoms, 4×4×4 k-mesh, further k-points of its own for the field's response): 33 s on 16 vCPUs (AMD EPYC).", "phono3py and FourPhonon, phonon Boltzmann transport with three-phonon scattering and randomly sampled four-phonon processes, after a fit of force constants to given forces (10 atoms, 1,089 three-phonon q-points): 4.4 min on 16 vCPUs (AMD EPYC).", "Together these used 12 vCPU-hours."]}}